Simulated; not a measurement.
{"formula": "La2AgZn4Al3", "space_group": "P-4m2", "property": "orbital make-up of the electronic states", "method": {"name": "r²SCAN, with Löwdin's projections of the states", "program": "our DFT code", "known_error": "In our tests on 61 crystals, our DFT code and VASP agreed within 0.05 eV on a centre and 1 point on a share nine times in ten, but another choice of orbitals often changes a share by 10 to 60% of itself, and typically moves a centre by 0.1 eV, or by 0.3 for an early metal's d and 0.7 for a metal's p."}, "notes": ["Our DFT code projects the states on free atoms' orbitals, made orthogonal by Löwdin's method, and our own script averages over energy, so counts and shares are approximate.", "A shell's centre is the mean energy of the middle 80% of its filled states, over all its element's atoms, and its marks are the means around their 10% and 90% points. Its count includes its share of the bonds, so a formally empty shell has one too.", "In our tests against measurement (in arXiv:1505.05245 and arXiv:2007.11150), r²SCAN put the d states of Zn and Cd 1.6 to 3.2 eV too high.", "Energies are from the Fermi level, and states are counted down to −12 eV, or −17 for La 5d, Zn 3d and Al 3p. A shell may have gaps between its marks, so its centre is a mean and needn't be a level. Weight in a distant band can pull a mark far out, and the centre too.", "Densities of states are of both spins, and are converged to about 5%, except beside narrow peaks and in dips. Those at the Fermi level are averaged over about 0.1 eV, so beside a steep edge they take in its tail.", "The rest of the states lies in shells that aren't named, such as most elements' outer s, or in no orbital, as between the atoms. Most metals' empty p shells aren't projected on, so their neighbours' counts and shares take in part of that weight.", "The d shell of La is wide enough to take in part of the neighbours' states, so its weight in the filled states and at the Fermi level can be too high.", "The f shell of La is empty in the free atom, so its count is mixed in from other states, and its weight in the filled states and at the Fermi level depends much on the projection."], "structure": {"cell": {"a": 4.365, "c": 10.622}, "sites": [["La", "2g", 0, 0.5, 0.2561], ["Ag", "1a", 0, 0, 0], ["Zn", "1c", 0.5, 0.5, 0.5], ["Zn", "1d", 0, 0, 0.5], ["Zn", "2g", 0, 0.5, 0.8655], ["Al", "1b", 0.5, 0.5, 0], ["Al", "2g", 0, 0.5, 0.6295]], "relaxed_in": "r²SCAN", "starting_structure": "a calculated one from the Alexandria database"}, "values": {"filled_shells": {"La 5d": {"electrons_per_atom": 2.5, "centre_eV": -1.94, "lower_mark_eV": -6.0, "upper_mark_eV": -0.2}, "La 4f": {"electrons_per_atom": 0.1, "centre_eV": -1.47, "lower_mark_eV": -4.8, "upper_mark_eV": -0.2}, "Ag 4d": {"electrons_per_atom": 9.8, "centre_eV": -4.99, "lower_mark_eV": -6.2, "upper_mark_eV": -4.0}, "Zn 3d": {"electrons_per_atom": 9.9, "centre_eV": -7.4, "lower_mark_eV": -7.7, "upper_mark_eV": -7.2}, "Al 3p": {"electrons_per_atom": 2.9, "centre_eV": -2.32, "lower_mark_eV": -6.3, "upper_mark_eV": -0.5}}, "states_at_the_fermi_level_per_eV_per_atom": 0.39, "mean_states_per_eV_per_atom_in_ranges_from_the_fermi_level": {"−1.5 to 0 eV": 0.56, "−0.3 to 0 eV": 0.54, "0 to 0.3 eV": 0.38, "0 to 1.5 eV": 0.31}, "shares_at_the_fermi_level_percent": {"La 5d": 43, "Al 3p": 26, "La 4f": 4, "Ag 4d": 1, "Zn 3d": 1, "the rest": 25}, "states_at_the_fermi_level_per_eV_per_atom_of_its_element": {"La 5d": 0.84, "La 4f": 0.073, "Ag 4d": 0.057, "Zn 3d": 0.011, "Al 3p": 0.35}}, "ground_state": {"method": "r²SCAN", "program": "our DFT code", "energy_above_hull_meV_per_atom": 39, "magnetic_order": "none"}, "notes_on_the_results": {"notes": ["Within 1.5 eV of the Fermi level the density of states, per eV and atom and averaged over about 0.1 eV, is highest (0.62) at −1.15 eV. It stays above half of that from −2.28 to +0.58 eV, which reaches beyond those 1.5 eV. Within 1.5 eV of the Fermi level it is lowest (0.20) at +1.25 eV."]}, "run_times": {"this_property": ["Our DFT code, r²SCAN single point with density of states (10 atoms, 256 k-points, 1,575-point k-mesh for the density of states): 24 s on 16 vCPUs (AMD EPYC)."]}}